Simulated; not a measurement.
{"formula": "MnAlCm3S7", "space_group": "P6_3", "property": "electric field gradients and quadrupole couplings", "method": {"name": "r²SCAN", "program": "dft", "known_error": "In our tests on 74 crystals, none a known magnet or with a U, 83 quadrupole couplings lay typically 10% from the measured ones, but small ones can be far off, and in four salts with nearly degenerate d orbitals Fe's Mössbauer splittings were mostly 1.6 to 3 times too large."}, "notes": ["The gradients are for atoms at rest. Vzz is the tensor's principal value of largest size. A coupling is the size of eQVzz/h, for the isotope's tabulated quadrupole moment Q (Stone, IAEA, INDC(NDS)-0833, 2021). A site's number counts its element's sites in the structure's order.", "Spin–orbit coupling is left out, which can move the gradients at and beside Cm. In our tests it moved some heavy elements' by next to nothing, and Bi's in Bi₂Se₃ by over half.", "The gradients are those of the magnetic state, whose order, uneven filling of the orbitals or slight distortion can give a site a gradient or an asymmetry that the structure's symmetry forbids. Where it makes a site's atoms differ, the largest is given. An NQR line leaves out the hyperfine field of that order, which would split it.", "The remaining notes are on the crystal's structure and ground state.", "Nearly all the compounds of Cm from which the hull is built are copies of like elements' compounds, so a missing competing phase is likelier than usual.", "r²SCAN can choose the wrong magnetic order, or give one to a crystal that really has none."], "caution": "The crystal's structure or ground state is in some doubt; see the notes after the results.", "structure": {"cell": {"a": 9.846, "c": 6.174}, "sites": [["Mn", "2a", 0, 0, 0], ["Al", "2b", "1/3", "2/3", 0.108], ["Cm", "6c", 0.1508, 0.3785, 0.6855], ["S", "2b", "1/3", "2/3", 0.4693], ["S", "6c", 0.0949, 0.5732, 0.9577], ["S", "6c", 0.1, 0.2392, 0.2637]], "relaxed_in": "r²SCAN", "starting_structure": "a guess, made by putting other elements into another crystal's structure, with its cell estimated from like compounds, by learned potentials and a fit to DFT's volumes"}, "values": {"sites": {"Mn": {"Vzz_1e21_V_per_m2": -0.28, "asymmetry": 0.02, "isotope": "55Mn", "quadrupole_coupling_size_MHz": 2.27, "highest_NQR_line_MHz": 0.682}, "Al": {"Vzz_1e21_V_per_m2": -0.24, "asymmetry": 0.04, "Vzz_axis": "along c (towards a neighbouring S)", "isotope": "27Al", "quadrupole_coupling_size_MHz": 0.842, "highest_NQR_line_MHz": 0.253}, "Cm": {"Vzz_1e21_V_per_m2": null}, "S1": {"Vzz_1e21_V_per_m2": 4.28, "asymmetry": 0.0, "isotope": "33S", "quadrupole_coupling_size_MHz": 7.18, "highest_NQR_line_MHz": 3.59}, "S2": {"Vzz_1e21_V_per_m2": 2.93, "asymmetry": 0.13, "isotope": "33S", "quadrupole_coupling_size_MHz": 4.92, "highest_NQR_line_MHz": 2.47}, "S3": {"Vzz_1e21_V_per_m2": 1.84, "asymmetry": 0.72, "isotope": "33S", "quadrupole_coupling_size_MHz": 3.08, "highest_NQR_line_MHz": 1.67}}}, "ground_state": {"method": "r²SCAN", "program": "dft", "energy_above_hull_meV_per_atom": 0, "magnetic_order": "antiferromagnetic"}, "notes_on_the_results": {"notes": ["In 10²¹ V/m², Vzz comes out as −25.1 (asymmetry 0.44) at Cm. That isn't given as a value, since the f shell may be partly filled, and this calculation can't be relied on for which of its orbitals are filled.", "Among the atoms of Al, Vzz lies along 2 different directions.", "By Löwdin's projections, Al's p orbital along the axis of Vzz holds 0.56 electrons, and the two across it 0.54 each on average. These counts move charge from anions to cations, so they compare only between sites with like neighbours, and to about 0.03 electron. In our tests an imbalance of under 0.2 electron followed the gradient poorly.", "The remaining notes are on the crystal's structure and ground state.", "Without a U, the gap in r²SCAN of a compound with moments on an open d shell can be several times too narrow."]}, "run_times": {"this_property": ["r²SCAN single point with electric field gradients (48 atoms, 40 k-points, spin-polarised): 5.4 min on 16 vCPUs (Intel Xeon).", "r²SCAN single point (48 atoms, 40 k-points, spin-polarised): 7.2 min on 16 vCPUs (Intel Xeon).", "Together these used 3.4 vCPU-hours."]}}